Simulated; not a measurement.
{"formula": "La3AsTe2", "space_group": "Immm", "property": "relaxed structure and formation energy", "method": {"name": "r²SCAN+rVV10", "program": "dft"}, "notes": ["A learned potential took the relaxation's first steps, and DFT finished it. No distortion of lower symmetry was looked for, except any that an order of spins or orbitals brings, so the crystal may be unstable against one.", "The values with spin–orbit coupling rest on a further run, with no atom moved. All the others leave it out.", "The hull is built from a list of measured and predicted phases of these elements, in the same method. Most of those were relaxed by a learned potential and then loosely by DFT, which in a few left the potential's cell as it was.", "The states at the Fermi level are averaged over about 0.1 eV.", "A label such as La1 counts that element's sites, in the structure's order.", "The formation energy is relative to double hcp La, grey As and trigonal Te."], "values": {"formation_energy_eV_per_atom": -1.872, "energy_above_hull_meV_per_atom": 14, "cohesive_energy_eV_per_atom": 5.33, "band_gap_eV": 0.0, "states_at_fermi_level_per_eV_per_atom": 0.49, "unenhanced_sommerfeld_coefficient_mJ_per_K2_per_mol_of_atoms": 1.15, "density_g_per_cm3": 6.4, "volume_Å3_per_atom": 32.27, "magnetic_order": "none", "formation_energy_with_spin_orbit_eV_per_atom": -1.869, "band_gap_with_spin_orbit_eV": 0.0, "states_at_fermi_level_with_spin_orbit_per_eV_per_atom": 0.49, "dimensions_of_bonding": 3, "is_polar": false, "nearest_neighbours_Å": {"La–As": 3.02, "La–Te": 3.2}, "neighbours": {"La1": "2 As at 3.18 Å and 4 Te at 3.24 Å [LaAs₂Te₄ octahedron, angles 87 to 93°]", "La2": "2 As at 3.02 Å and 4 Te (2 at 3.20 and 2 at 3.30 Å) [LaAs₂Te₄ octahedron, angles 85 to 95°]", "As": "6 La (4 at 3.02 and 2 at 3.18 Å)", "Te": "6 La (2 at 3.20, 2 at 3.24 and 2 at 3.30 Å)"}, "lowest_mixture_of_other_formulas": [{"formula": "La4AsTe3", "space_group": "Cmmm", "share_of_atoms": 0.667, "formation_energy_eV_per_atom": -1.873, "structure_is_from": "Alexandria"}, {"formula": "La2AsTe", "space_group": "R-3m", "share_of_atoms": 0.333, "formation_energy_eV_per_atom": -1.906, "structure_is_from": "Alexandria"}], "energy_above_that_mixture_meV_per_atom": 12}, "structure": {"cell": {"a": 4.447, "b": 6.362, "c": 13.688}, "sites": [["La", "2a", 0, 0, 0], ["La", "4i", 0, 0, 0.3503], ["As", "2d", 0.5, 0, 0.5], ["Te", "4j", 0.5, 0, 0.1721]], "relaxed_in": "r²SCAN+rVV10", "before_relaxation": {"source": "a calculated one from the Alexandria database", "space_group": "Immm", "cell": {"a": 4.464, "b": 6.373, "c": 13.709}, "sites": [["La", "2a", 0, 0, 0], ["La", "4i", 0, 0, 0.3496], ["As", "2d", 0.5, 0, 0.5], ["Te", "4j", 0.5, 0, 0.1718]]}}, "notes_on_the_results": {"notes": ["Through its 2 As and 4 Te, each La shares edges with 12 La, and corners with 6 La (La–As/Te–La 169 to 180°).", "The crystal lies 14 meV per atom above another structure of this formula, one from Alexandria in space group C2/m. That structure has a formation energy of −1.887 eV per atom and 32.2 Å³ per atom, and is listed with 12 atoms in its primitive cell. On its own mesh of k-points, that structure's gap is zero in r²SCAN+rVV10.", "No lower state came from starting with parallel spins."], "on_the_method": {"known_error": "On compounds with a large volume per atom in our tests, it missed measured formation enthalpies by 0.06 eV per atom and volumes by 1.7% on average. Its competing phases and elements may have used any of our builds. Put on one zero, their energies agreed within 0.13 meV per atom in nine of ten, but about one magnetic run in fifty ended in another state."}}, "run_times": {"relaxation_and_ground_state": ["The learned potential PET-MAD, first guess at the structure, which DFT may not use (6 atoms): 16 s on 4 vCPUs (AMD EPYC).", "r²SCAN+rVV10 single point, 5 runs (6 atoms): from 9 s (200 k-points, light settings) to 20 s (480 k-points) on 4 vCPUs (AMD EPYC), summing to 71 s.", "r²SCAN+rVV10 relaxation (6 atoms, 192 k-points, 5 steps): 10 s on 16 vCPUs (AMD EPYC).", "r²SCAN+rVV10 single point with band energies (6 atoms, 240 k-points, bands at 220 k-points): 9 s on 16 vCPUs (AMD EPYC).", "r²SCAN+rVV10 single point with density of states (6 atoms, 135 k-points, 1,080-point k-mesh for the density of states): 11 s on 16 vCPUs (AMD EPYC).", "r²SCAN+rVV10+SOC single point with density of states (6 atoms, 135 k-points, 1,080-point k-mesh for the density of states): 29 s on 16 vCPUs (AMD EPYC).", "Together these used 22 vCPU-minutes."]}}